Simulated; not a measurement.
{"formula": "CrIrAl2", "space_group": "Fm-3m", "property": "relaxed structure and formation energy", "method": {"name": "r²SCAN", "program": "dft", "known_error": "On magnetic metals in our tests, it missed measured formation enthalpies by 0.08 eV per atom and volumes by 2% on average. Its competing phases and elements may have used any of our builds. Put on one zero, their energies agreed within 0.13 meV per atom in nine of ten, but about one magnetic run in fifty ended in another state."}, "notes": ["A learned potential took the relaxation's first steps, and DFT finished it. No distortion of lower symmetry was looked for, except any that an order of spins or orbitals brings, so the crystal may be unstable against one.", "The values with spin–orbit coupling rest on a further run, with no atom moved and the spins started along c. All the others leave it out.", "The hull is built from a list of measured and predicted phases of these elements, in the same method. Most of those were relaxed by a learned potential and then loosely by DFT, which in a few left the potential's cell as it was.", "In our tests the cohesive energies of 22 transition metals missed by 0.4 eV per atom on average, and a compound carries its elements' errors in proportion.", "The states at the Fermi level are averaged over about 0.1 eV.", "The formation energy is relative to antiferromagnetic bcc Cr, fcc Ir and fcc Al.", "Our list of phases has no other structure of this formula, so none was compared.", "r²SCAN puts the magnetic metals Cr, Fe and Co too low in energy beside many of their compounds, so one that has been made can seem unstable, most of all where that element is among its competing phases. In our tests, the formation energies of CoSb, Co₂P, Zr₂Co, HfCo₂, FeGe, FeSi and Cr₃Si lay about 0.1 to 0.2 eV per atom above measured ones, but those of Pt's alloys with Cr or Fe (CrPt₃, FePt, FePt₃ and Fe₃Pt) lay about as far below.", "r²SCAN can give a metal moments that are too large, or that the real one lacks, and can choose the wrong order."], "structure": {"cell": {"a": 6.035}, "sites": [["Cr", "4a", 0, 0, 0], ["Ir", "4b", 0.5, 0.5, 0.5], ["Al", "8c", 0.25, 0.25, 0.25]], "relaxed_in": "r²SCAN", "before_relaxation": {"source": "a calculated one from the Alexandria database", "space_group": "Fm-3m", "cell": {"a": 6.047}, "sites": [["Cr", "4a", 0, 0, 0], ["Ir", "4b", 0.5, 0.5, 0.5], ["Al", "8c", 0.25, 0.25, 0.25]]}}, "values": {"formation_energy_eV_per_atom": -0.689, "energy_above_hull_meV_per_atom": 0, "cohesive_energy_eV_per_atom": 5.14, "band_gap_eV": 0.0, "states_at_fermi_level_per_eV_per_atom": 0.33, "unenhanced_sommerfeld_coefficient_mJ_per_K2_per_mol_of_atoms": 0.78, "density_g_per_cm3": 9.01, "volume_Å3_per_atom": 13.74, "magnetic_order": "ferromagnetic", "kind_of_order_is_decided_in_this_method": true, "net_moment_μB_per_formula_unit": 3.24, "formation_energy_with_spin_orbit_eV_per_atom": -0.681, "band_gap_with_spin_orbit_eV": 0.0, "states_at_fermi_level_with_spin_orbit_per_eV_per_atom": 0.32, "dimensions_of_bonding": 3, "is_polar": false, "nearest_neighbours_Å": {"Cr–Al": 2.61, "Ir–Al": 2.61}, "neighbours": {"Cr": "8 Al at 2.61 Å and 6 Ir at 3.02 Å", "Ir": "8 Al at 2.61 Å and 6 Cr at 3.02 Å", "Al": "4 Ir at 2.61 Å, 4 Cr at 2.61 Å and 6 Al at 3.02 Å"}, "lowest_mixture_of_other_formulas": [{"formula": "IrAl2", "space_group": "Cmcm", "share_of_atoms": 0.75, "formation_energy_eV_per_atom": -0.881, "structure_is_by_analogy": true}, {"formula": "Cr", "share_of_atoms": 0.25}], "energy_above_that_mixture_meV_per_atom": -28}, "run_times": {"relaxation_and_ground_state": ["The learned potential PET-OMat, first guess at the structure, which DFT may not use (4 atoms): 15 s on 4 vCPUs (Intel Xeon).", "r²SCAN single point, 6 runs (spin-polarised): from 5 s (4 atoms, 9×9×9 k-mesh, light settings) to 19 s (8 atoms, 864 k-points) on 4 vCPUs (AMD EPYC), summing to 53 s.", "r²SCAN single point, 3 runs (16 atoms, spin-polarised): from 8 s (256 k-points, light settings) to 13 s (432 k-points) on 16 vCPUs (AMD EPYC), summing to 31 s.", "r²SCAN relaxation (4 atoms, 9×9×9 k-mesh, spin-polarised, 5 steps): 8 s on 4 vCPUs (AMD EPYC).", "r²SCAN relaxation, 3 runs (spin-polarised, 4 steps): from 9 s (4 atoms, 16×16×16 k-mesh) to 14 s (16 atoms, 196 k-points) on 16 vCPUs (AMD EPYC), summing to 32 s.", "r²SCAN single point with band energies (4 atoms, 16×16×16 k-mesh, bands at 132 k-points, spin-polarised): 13 s on 4 vCPUs (AMD EPYC).", "r²SCAN single point with density of states (4 atoms, 14×14×14 k-mesh, spin-polarised): 12 s on 4 vCPUs (AMD EPYC).", "r²SCAN+SOC single point with density of states (4 atoms, 14×14×14 k-mesh): 18 s on 16 vCPUs (AMD EPYC).", "Together these used 28 vCPU-minutes."]}}